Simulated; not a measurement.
{"series": "H₂O splitting across the bonds of hydrogenated amorphous silicon carbide (SiC:H) with 42% H", "what_changes": "the bond", "about": "These values are gathered from the members' own records, and the series may have further members that aren't given here. A pair of members is compared in the methods that have both. The methods disagree on it if two put it in opposite orders, each by more than any stated margin, and it's otherwise too close to tell if one is within that margin. Signs are counted likewise. A percentage is null where the mean size is within the margin. Agreement between methods doesn't show that they're right.", "quantities": [{"quantity": "the lowest top over the free gas, in eV", "methods_and_checks": ["Plane-wave PAW DFT in VASP 6.6.1, at Γ, in periodic amorphous cells with no surface, which a learned potential quenched or annealed and DFT relaxed. The learned potential PET-MAD searched the bonds, and r²SCAN+rVV10 repeated a few. The other methods are single points at its structures. A molecule H–Y splits across a bond M–X, to give M–Y and X–H. It reacts, with no second one to help it, and energies have no zero-point term. A top is a path's highest saddle, and its barrier counts from the lowest minimum found before it, inside the film. A lowest value is among the few bonds that DFT repeated, and a typical one is a mean over about three near the potential's median. Energies over the free gas include the strain of making room in a cell of fixed volume, which a surface would spare, and which can outweigh the bonds' own energies in a dense film or for a large molecule. At a metal, Y usually ends among several cations, of which M is only one and needn't be the nearest, so a film's different bonds can give much the same products. In a silicate X may have no second Si, so that the reaction there cuts no bridge between two Si. These reactions missed our thin check against measurements: the lowest energies of reaction were about 1.1 eV (530%) too low, the measured ones lay between our lowest and typical ones, and one of three orders was wrong. In small molecules all four functionals put such tops about 0.2 eV (15%) under CCSD(T)'s, so their agreement doesn't bound the error. A typical value is also unsure by about 0.2 eV (11 to 27%), from the choice of bonds. In films with a metal, a harder search moved values by up to 0.4 eV (about half their size), and a large molecule's typical ones by far more."], "members": [{"member": "Si–C", "r²SCAN+rVV10": 0.98, "r²SCAN": 1.2, "rev-vdW-DF2": 1.1, "PBE0-D3(BJ)": 1.0}, {"member": "Si–CH₃", "r²SCAN+rVV10": 1.56, "r²SCAN": 1.77, "rev-vdW-DF2": 1.54, "PBE0-D3(BJ)": 1.71}, {"member": "Si–H", "r²SCAN+rVV10": 1.15, "r²SCAN": 1.37, "rev-vdW-DF2": 1.19, "PBE0-D3(BJ)": 1.29}, {"member": "Si–Si", "r²SCAN+rVV10": 1.27, "r²SCAN": 1.47, "rev-vdW-DF2": 1.3, "PBE0-D3(BJ)": 1.42}], "agreement": {"margin": 0.1, "all methods": {"on_each_member's_sign": {"agree": 4, "disagree": 0}, "on_each_pair's_order": {"agree": 4, "disagree": 0, "too_close_to_tell": 2}}, "r²SCAN against r²SCAN+rVV10": {"on_each_member's_sign": {"agree": 4, "disagree": 0}, "on_each_pair's_order": {"agree": 5, "disagree": 0, "too_close_to_tell": 1}, "mean_difference": 0.213, "mean_absolute_difference_as_percent_of_the_mean_size": 17.1, "mean_absolute_difference_in_changes_between_members_as_percent_of_their_mean_size": 3.8}, "rev-vdW-DF2 against r²SCAN+rVV10": {"on_each_member's_sign": {"agree": 4, "disagree": 0}, "on_each_pair's_order": {"agree": 5, "disagree": 0, "too_close_to_tell": 1}, "mean_difference": 0.0425, "mean_absolute_difference_as_percent_of_the_mean_size": 4.2, "mean_absolute_difference_in_changes_between_members_as_percent_of_their_mean_size": 23.1}, "PBE0-D3(BJ) against r²SCAN+rVV10": {"on_each_member's_sign": {"agree": 4, "disagree": 0}, "on_each_pair's_order": {"agree": 6, "disagree": 0}, "mean_difference": 0.115, "mean_absolute_difference_as_percent_of_the_mean_size": 9.3, "mean_absolute_difference_in_changes_between_members_as_percent_of_their_mean_size": 21.5}}}, {"quantity": "the barrier at the bond with the lowest top, in eV", "methods_and_checks": ["Plane-wave PAW DFT in VASP 6.6.1, at Γ, in periodic amorphous cells with no surface, which a learned potential quenched or annealed and DFT relaxed. The learned potential PET-MAD searched the bonds, and r²SCAN+rVV10 repeated a few. The other methods are single points at its structures. A molecule H–Y splits across a bond M–X, to give M–Y and X–H. It reacts, with no second one to help it, and energies have no zero-point term. A top is a path's highest saddle, and its barrier counts from the lowest minimum found before it, inside the film. A lowest value is among the few bonds that DFT repeated, and a typical one is a mean over about three near the potential's median. Energies over the free gas include the strain of making room in a cell of fixed volume, which a surface would spare, and which can outweigh the bonds' own energies in a dense film or for a large molecule. At a metal, Y usually ends among several cations, of which M is only one and needn't be the nearest, so a film's different bonds can give much the same products. In a silicate X may have no second Si, so that the reaction there cuts no bridge between two Si. These reactions missed our thin check against measurements: the lowest energies of reaction were about 1.1 eV (530%) too low, the measured ones lay between our lowest and typical ones, and one of three orders was wrong. In small molecules all four functionals put such tops about 0.2 eV (15%) under CCSD(T)'s, so their agreement doesn't bound the error. A typical value is also unsure by about 0.2 eV (11 to 27%), from the choice of bonds. In films with a metal, a harder search moved values by up to 0.4 eV (about half their size), and a large molecule's typical ones by far more."], "members": [{"member": "Si–C", "r²SCAN+rVV10": 0.96, "r²SCAN": 0.99, "rev-vdW-DF2": 0.97, "PBE0-D3(BJ)": 0.97}, {"member": "Si–CH₃", "r²SCAN+rVV10": 1.84, "r²SCAN": 1.86, "rev-vdW-DF2": 1.71, "PBE0-D3(BJ)": 1.94}, {"member": "Si–H", "r²SCAN+rVV10": 1.44, "r²SCAN": 1.44, "rev-vdW-DF2": 1.35, "PBE0-D3(BJ)": 1.5}, {"member": "Si–Si", "r²SCAN+rVV10": 1.7, "r²SCAN": 1.71, "rev-vdW-DF2": 1.69, "PBE0-D3(BJ)": 1.79}], "agreement": {"margin": 0.1, "all methods": {"on_each_member's_sign": {"agree": 4, "disagree": 0}, "on_each_pair's_order": {"agree": 5, "disagree": 0, "too_close_to_tell": 1}}, "r²SCAN against r²SCAN+rVV10": {"on_each_member's_sign": {"agree": 4, "disagree": 0}, "on_each_pair's_order": {"agree": 6, "disagree": 0}, "mean_difference": 0.015, "mean_absolute_difference_as_percent_of_the_mean_size": 1.0, "mean_absolute_difference_in_changes_between_members_as_percent_of_their_mean_size": 3.4}, "rev-vdW-DF2 against r²SCAN+rVV10": {"on_each_member's_sign": {"agree": 4, "disagree": 0}, "on_each_pair's_order": {"agree": 5, "disagree": 0, "too_close_to_tell": 1}, "mean_difference": -0.055, "mean_absolute_difference_as_percent_of_the_mean_size": 4.0, "mean_absolute_difference_in_changes_between_members_as_percent_of_their_mean_size": 17.2}, "PBE0-D3(BJ) against r²SCAN+rVV10": {"on_each_member's_sign": {"agree": 4, "disagree": 0}, "on_each_pair's_order": {"agree": 6, "disagree": 0}, "mean_difference": 0.065, "mean_absolute_difference_as_percent_of_the_mean_size": 4.4, "mean_absolute_difference_in_changes_between_members_as_percent_of_their_mean_size": 10.3}}}, {"quantity": "the lowest energy of reaction, in eV", "methods_and_checks": ["Plane-wave PAW DFT in VASP 6.6.1, at Γ, in periodic amorphous cells with no surface, which a learned potential quenched or annealed and DFT relaxed. The learned potential PET-MAD searched the bonds, and r²SCAN+rVV10 repeated a few. The other methods are single points at its structures. A molecule H–Y splits across a bond M–X, to give M–Y and X–H. It reacts, with no second one to help it, and energies have no zero-point term. A top is a path's highest saddle, and its barrier counts from the lowest minimum found before it, inside the film. A lowest value is among the few bonds that DFT repeated, and a typical one is a mean over about three near the potential's median. Energies over the free gas include the strain of making room in a cell of fixed volume, which a surface would spare, and which can outweigh the bonds' own energies in a dense film or for a large molecule. At a metal, Y usually ends among several cations, of which M is only one and needn't be the nearest, so a film's different bonds can give much the same products. In a silicate X may have no second Si, so that the reaction there cuts no bridge between two Si. These reactions missed our thin check against measurements: the lowest energies of reaction were about 1.1 eV (530%) too low, the measured ones lay between our lowest and typical ones, and one of three orders was wrong. In small molecules all four functionals put such tops about 0.2 eV (15%) under CCSD(T)'s, so their agreement doesn't bound the error. A typical value is also unsure by about 0.2 eV (11 to 27%), from the choice of bonds. In films with a metal, a harder search moved values by up to 0.4 eV (about half their size), and a large molecule's typical ones by far more."], "members": [{"member": "Si–C", "r²SCAN+rVV10": -1.7, "r²SCAN": -1.51, "rev-vdW-DF2": -1.47, "PBE0-D3(BJ)": -1.56}, {"member": "Si–CH₃", "r²SCAN+rVV10": -1.37, "r²SCAN": -1.47, "rev-vdW-DF2": -1.29, "PBE0-D3(BJ)": -1.19}, {"member": "Si–H", "r²SCAN+rVV10": -1.06, "r²SCAN": -0.97, "rev-vdW-DF2": -0.97, "PBE0-D3(BJ)": -0.9}, {"member": "Si–Si", "r²SCAN+rVV10": -1.6, "r²SCAN": -1.4, "rev-vdW-DF2": -1.27, "PBE0-D3(BJ)": -1.42}], "agreement": {"margin": 0.1, "all methods": {"on_each_member's_sign": {"agree": 4, "disagree": 0}, "on_each_pair's_order": {"agree": 3, "disagree": 0, "too_close_to_tell": 3}}, "r²SCAN against r²SCAN+rVV10": {"on_each_member's_sign": {"agree": 4, "disagree": 0}, "on_each_pair's_order": {"agree": 3, "disagree": 0, "too_close_to_tell": 3}, "mean_difference": 0.095, "mean_absolute_difference_as_percent_of_the_mean_size": 10.1, "mean_absolute_difference_in_changes_between_members_as_percent_of_their_mean_size": 46.5}, "rev-vdW-DF2 against r²SCAN+rVV10": {"on_each_member's_sign": {"agree": 4, "disagree": 0}, "on_each_pair's_order": {"agree": 4, "disagree": 0, "too_close_to_tell": 2}, "mean_difference": 0.183, "mean_absolute_difference_as_percent_of_the_mean_size": 12.7, "mean_absolute_difference_in_changes_between_members_as_percent_of_their_mean_size": 41.4}, "PBE0-D3(BJ) against r²SCAN+rVV10": {"on_each_member's_sign": {"agree": 4, "disagree": 0}, "on_each_pair's_order": {"agree": 5, "disagree": 0, "too_close_to_tell": 1}, "mean_difference": 0.165, "mean_absolute_difference_as_percent_of_the_mean_size": 11.5, "mean_absolute_difference_in_changes_between_members_as_percent_of_their_mean_size": 6.5}}}, {"quantity": "a typical top over the free gas, in eV", "methods_and_checks": ["Plane-wave PAW DFT in VASP 6.6.1, at Γ, in periodic amorphous cells with no surface, which a learned potential quenched or annealed and DFT relaxed. The learned potential PET-MAD searched the bonds, and r²SCAN+rVV10 repeated a few. The other methods are single points at its structures. A molecule H–Y splits across a bond M–X, to give M–Y and X–H. It reacts, with no second one to help it, and energies have no zero-point term. A top is a path's highest saddle, and its barrier counts from the lowest minimum found before it, inside the film. A lowest value is among the few bonds that DFT repeated, and a typical one is a mean over about three near the potential's median. Energies over the free gas include the strain of making room in a cell of fixed volume, which a surface would spare, and which can outweigh the bonds' own energies in a dense film or for a large molecule. At a metal, Y usually ends among several cations, of which M is only one and needn't be the nearest, so a film's different bonds can give much the same products. In a silicate X may have no second Si, so that the reaction there cuts no bridge between two Si. These reactions missed our thin check against measurements: the lowest energies of reaction were about 1.1 eV (530%) too low, the measured ones lay between our lowest and typical ones, and one of three orders was wrong. In small molecules all four functionals put such tops about 0.2 eV (15%) under CCSD(T)'s, so their agreement doesn't bound the error. A typical value is also unsure by about 0.2 eV (11 to 27%), from the choice of bonds. In films with a metal, a harder search moved values by up to 0.4 eV (about half their size), and a large molecule's typical ones by far more."], "members": [{"member": "Si–C", "note": "It's over 3 bonds.", "r²SCAN+rVV10": 2.54, "r²SCAN": 2.77, "rev-vdW-DF2": 2.53, "PBE0-D3(BJ)": 2.67}, {"member": "Si–CH₃", "note": "It's over 3 bonds.", "r²SCAN+rVV10": 2.16, "r²SCAN": 2.38, "rev-vdW-DF2": 2.17, "PBE0-D3(BJ)": 2.27}, {"member": "Si–H", "note": "It's over 3 bonds.", "r²SCAN+rVV10": 2.01, "r²SCAN": 2.24, "rev-vdW-DF2": 2.04, "PBE0-D3(BJ)": 2.09}, {"member": "Si–Si", "note": "It's over 3 bonds. The potential found a path of this reaction's own at only 19 of 40 random bonds.", "r²SCAN+rVV10": 2.53, "r²SCAN": 2.75, "rev-vdW-DF2": 2.52, "PBE0-D3(BJ)": 2.68}], "agreement": {"margin": 0.1, "all methods": {"on_each_member's_sign": {"agree": 4, "disagree": 0}, "on_each_pair's_order": {"agree": 5, "disagree": 0, "too_close_to_tell": 1}}, "r²SCAN against r²SCAN+rVV10": {"on_each_member's_sign": {"agree": 4, "disagree": 0}, "on_each_pair's_order": {"agree": 5, "disagree": 0, "too_close_to_tell": 1}, "mean_difference": 0.225, "mean_absolute_difference_as_percent_of_the_mean_size": 9.7, "mean_absolute_difference_in_changes_between_members_as_percent_of_their_mean_size": 2.0}, "rev-vdW-DF2 against r²SCAN+rVV10": {"on_each_member's_sign": {"agree": 4, "disagree": 0}, "on_each_pair's_order": {"agree": 5, "disagree": 0, "too_close_to_tell": 1}, "mean_difference": 0.005, "mean_absolute_difference_as_percent_of_the_mean_size": 0.6, "mean_absolute_difference_in_changes_between_members_as_percent_of_their_mean_size": 7.1}, "PBE0-D3(BJ) against r²SCAN+rVV10": {"on_each_member's_sign": {"agree": 4, "disagree": 0}, "on_each_pair's_order": {"agree": 5, "disagree": 0, "too_close_to_tell": 1}, "mean_difference": 0.118, "mean_absolute_difference_as_percent_of_the_mean_size": 5.1, "mean_absolute_difference_in_changes_between_members_as_percent_of_their_mean_size": 11.7}}}, {"quantity": "a typical barrier, in eV", "methods_and_checks": ["Plane-wave PAW DFT in VASP 6.6.1, at Γ, in periodic amorphous cells with no surface, which a learned potential quenched or annealed and DFT relaxed. The learned potential PET-MAD searched the bonds, and r²SCAN+rVV10 repeated a few. The other methods are single points at its structures. A molecule H–Y splits across a bond M–X, to give M–Y and X–H. It reacts, with no second one to help it, and energies have no zero-point term. A top is a path's highest saddle, and its barrier counts from the lowest minimum found before it, inside the film. A lowest value is among the few bonds that DFT repeated, and a typical one is a mean over about three near the potential's median. Energies over the free gas include the strain of making room in a cell of fixed volume, which a surface would spare, and which can outweigh the bonds' own energies in a dense film or for a large molecule. At a metal, Y usually ends among several cations, of which M is only one and needn't be the nearest, so a film's different bonds can give much the same products. In a silicate X may have no second Si, so that the reaction there cuts no bridge between two Si. These reactions missed our thin check against measurements: the lowest energies of reaction were about 1.1 eV (530%) too low, the measured ones lay between our lowest and typical ones, and one of three orders was wrong. In small molecules all four functionals put such tops about 0.2 eV (15%) under CCSD(T)'s, so their agreement doesn't bound the error. A typical value is also unsure by about 0.2 eV (11 to 27%), from the choice of bonds. In films with a metal, a harder search moved values by up to 0.4 eV (about half their size), and a large molecule's typical ones by far more."], "members": [{"member": "Si–C", "note": "It's over 3 bonds.", "r²SCAN+rVV10": 2.88, "r²SCAN": 2.9, "rev-vdW-DF2": 2.76, "PBE0-D3(BJ)": 2.93}, {"member": "Si–CH₃", "note": "It's over 3 bonds.", "r²SCAN+rVV10": 2.39, "r²SCAN": 2.41, "rev-vdW-DF2": 2.3, "PBE0-D3(BJ)": 2.46}, {"member": "Si–H", "note": "It's over 3 bonds.", "r²SCAN+rVV10": 2.32, "r²SCAN": 2.33, "rev-vdW-DF2": 2.24, "PBE0-D3(BJ)": 2.34}, {"member": "Si–Si", "note": "It's over 3 bonds. The potential found a path of this reaction's own at only 19 of 40 random bonds.", "r²SCAN+rVV10": 2.81, "r²SCAN": 2.82, "rev-vdW-DF2": 2.7, "PBE0-D3(BJ)": 2.92}], "agreement": {"margin": 0.1, "all methods": {"on_each_member's_sign": {"agree": 4, "disagree": 0}, "on_each_pair's_order": {"agree": 4, "disagree": 0, "too_close_to_tell": 2}}, "r²SCAN against r²SCAN+rVV10": {"on_each_member's_sign": {"agree": 4, "disagree": 0}, "on_each_pair's_order": {"agree": 4, "disagree": 0, "too_close_to_tell": 2}, "mean_difference": 0.015, "mean_absolute_difference_as_percent_of_the_mean_size": 0.6, "mean_absolute_difference_in_changes_between_members_as_percent_of_their_mean_size": 1.9}, "rev-vdW-DF2 against r²SCAN+rVV10": {"on_each_member's_sign": {"agree": 4, "disagree": 0}, "on_each_pair's_order": {"agree": 4, "disagree": 0, "too_close_to_tell": 2}, "mean_difference": -0.1, "mean_absolute_difference_as_percent_of_the_mean_size": 3.8, "mean_absolute_difference_in_changes_between_members_as_percent_of_their_mean_size": 6.7}, "PBE0-D3(BJ) against r²SCAN+rVV10": {"on_each_member's_sign": {"agree": 4, "disagree": 0}, "on_each_pair's_order": {"agree": 4, "disagree": 0, "too_close_to_tell": 2}, "mean_difference": 0.0625, "mean_absolute_difference_as_percent_of_the_mean_size": 2.4, "mean_absolute_difference_in_changes_between_members_as_percent_of_their_mean_size": 13.8}}}, {"quantity": "a typical energy of reaction, in eV", "methods_and_checks": ["Plane-wave PAW DFT in VASP 6.6.1, at Γ, in periodic amorphous cells with no surface, which a learned potential quenched or annealed and DFT relaxed. The learned potential PET-MAD searched the bonds, and r²SCAN+rVV10 repeated a few. The other methods are single points at its structures. A molecule H–Y splits across a bond M–X, to give M–Y and X–H. It reacts, with no second one to help it, and energies have no zero-point term. A top is a path's highest saddle, and its barrier counts from the lowest minimum found before it, inside the film. A lowest value is among the few bonds that DFT repeated, and a typical one is a mean over about three near the potential's median. Energies over the free gas include the strain of making room in a cell of fixed volume, which a surface would spare, and which can outweigh the bonds' own energies in a dense film or for a large molecule. At a metal, Y usually ends among several cations, of which M is only one and needn't be the nearest, so a film's different bonds can give much the same products. In a silicate X may have no second Si, so that the reaction there cuts no bridge between two Si. These reactions missed our thin check against measurements: the lowest energies of reaction were about 1.1 eV (530%) too low, the measured ones lay between our lowest and typical ones, and one of three orders was wrong. In small molecules all four functionals put such tops about 0.2 eV (15%) under CCSD(T)'s, so their agreement doesn't bound the error. A typical value is also unsure by about 0.2 eV (11 to 27%), from the choice of bonds. In films with a metal, a harder search moved values by up to 0.4 eV (about half their size), and a large molecule's typical ones by far more."], "members": [{"member": "Si–C", "note": "It's over 3 bonds.", "r²SCAN+rVV10": 0.6, "r²SCAN": 0.81, "rev-vdW-DF2": 0.72, "PBE0-D3(BJ)": 0.73}, {"member": "Si–CH₃", "note": "It's over 3 bonds.", "r²SCAN+rVV10": -1.3, "r²SCAN": -1.4, "rev-vdW-DF2": -1.19, "PBE0-D3(BJ)": -1.14}, {"member": "Si–H", "note": "It's over 3 bonds.", "r²SCAN+rVV10": -0.78, "r²SCAN": -0.67, "rev-vdW-DF2": -0.68, "PBE0-D3(BJ)": -0.61}, {"member": "Si–Si", "note": "It's over 3 bonds. The potential found a path of this reaction's own at only 19 of 40 random bonds.", "r²SCAN+rVV10": 0.05, "r²SCAN": 0.24, "rev-vdW-DF2": 0.26, "PBE0-D3(BJ)": 0.15}], "agreement": {"margin": 0.1, "all methods": {"on_each_member's_sign": {"agree": 3, "disagree": 0, "too_close_to_tell": 1}, "on_each_pair's_order": {"agree": 6, "disagree": 0}}, "r²SCAN against r²SCAN+rVV10": {"on_each_member's_sign": {"agree": 3, "disagree": 0, "too_close_to_tell": 1}, "on_each_pair's_order": {"agree": 6, "disagree": 0}, "mean_difference": 0.103, "mean_absolute_difference_as_percent_of_the_mean_size": 22.3, "mean_absolute_difference_in_changes_between_members_as_percent_of_their_mean_size": 15.5}, "rev-vdW-DF2 against r²SCAN+rVV10": {"on_each_member's_sign": {"agree": 3, "disagree": 0, "too_close_to_tell": 1}, "on_each_pair's_order": {"agree": 6, "disagree": 0}, "mean_difference": 0.135, "mean_absolute_difference_as_percent_of_the_mean_size": 19.8, "mean_absolute_difference_in_changes_between_members_as_percent_of_their_mean_size": 5.2}, "PBE0-D3(BJ) against r²SCAN+rVV10": {"on_each_member's_sign": {"agree": 3, "disagree": 0, "too_close_to_tell": 1}, "on_each_pair's_order": {"agree": 6, "disagree": 0}, "mean_difference": 0.14, "mean_absolute_difference_as_percent_of_the_mean_size": 20.5, "mean_absolute_difference_in_changes_between_members_as_percent_of_their_mean_size": 3.7}}}]}